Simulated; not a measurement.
{"formula": "Mg3Bi2", "space_group": "P-3m1", "property": "point defect", "of": {"defect": "Sn on Bi's site"}, "method": {"name": "HSE06 supercell at one k-point, with the atoms held where r²SCAN+rVV10 left them after a search in PBEsol, and corrected for its size", "program": "VASP 6.6.1, with our DFT code for the band gap and the permittivities, and pydefect 0.10.1 for the correction"}, "notes": ["Charges from +1 to −1 were calculated, in a supercell of 50 atoms whose images lie 10.9 Å apart. There, at one mean-value k-point, away from Γ, VASP relaxed eight defect structures with PBEsol, and then, with r²SCAN+rVV10, the best at each charge that the defect held. A relaxation stops, often at its first step in the second functional, once it is predicted to gain under 4 meV more in the first or 8 meV in the second, and that gain is counted. One that runs out of steps may have up to 50 meV left. The size correction (after Kumagai and Oba) uses a static permittivity of 27 to 31 by axis, from our DFT code's perturbation theory with r²SCAN. That functional gives this crystal a direct gap of only 0.47 eV, so the permittivity is a rough one, from a coarse k-mesh that avoids the points of high symmetry.", "Only the nearest neighbours are listed, so longer bonds may be left out.", "The remaining notes are on the crystal's structure and ground state.", "Without spin–orbit coupling, the gap in r²SCAN+rVV10 of a compound of Pb, Bi or Po can be far wider than the real one, as it is in PbTe and Bi₂Te₃.", "With spin–orbit coupling a gap in r²SCAN+rVV10 is usually too narrow, so it needn't be nearer the real one than the gap without."], "caution": "Some of these results are doubtful; see the notes after them.", "values": {"host_band_gap_eV": 0.24, "stable_charges": [0, -1], "further_charges_may_be_stable": true, "transition_levels": [{"charges": "0/-1", "above_valence_band_eV": null, "below_conduction_band_eV": null}]}, "structure": {"cell": {"a": 4.647, "c": 7.373}, "sites": [["Mg", "1a", 0, 0, 0], ["Mg", "2d", "1/3", "2/3", 0.3711], ["Bi", "2d", "1/3", "2/3", 0.7773]], "relaxed_in": "r²SCAN+rVV10", "starting_structure": "a calculated one from the Materials Project"}, "ground_state": {"method": "r²SCAN+rVV10", "program": "our DFT code", "energy_above_hull_meV_per_atom": 0, "magnetic_order": "none"}, "notes_on_the_results": {"notes": ["VASP then ran HSE06 on two of the defect's structures and on the perfect cell, with the atoms held. Those are the states that were stable in r²SCAN or might become so, and the hybrid hasn't tested any other charge. The valence-band top is the perfect cell's highest level, moved by r²SCAN's step from its k-point to the true top, and the gap of 0.2 eV is HSE06's by our DFT code. Spin–orbit coupling is left out, and may narrow that gap by up to about 1 eV.", "As the Fermi level rises through the gap, the defect's charge goes from 0 to −1. (0/−1) isn't settled: at a charge of 0, not every starting structure settled in the search for a distortion that traps its hole. It isn't known whether the defect can turn positive.", "Counting from the valence-band top, the study from r²SCAN+rVV10's energies, in the same gap, has (0/−1) not settled.", "At a charge of −1, it has 7 Mg at 2.80 to 2.96 Å, where Bi had 7 Mg at 2.90 to 3.15 Å.", "In HSE06 some of the charge is in a band at a charge of 0, so that state is left out.", "These further numbers aren't settled. A state at a charge of 0 isn't counted, since some of the charge is in a band. If it is counted, then by HSE06's own states, at 0 and −1, (0/−1) lies 0.00 eV above the valence-band top. The energy of so spread a hole depends on the cell. At its one k-point, the perfect crystal's highest filled level lies 0.24 eV below the valence-band top, and the hole gains up to 0.09 eV by exchange with itself.", "The remaining notes are on the crystal's structure and ground state.", "Spin–orbit coupling takes the ground state's density of states at the Fermi level from 0.00 to 0.03 per eV per atom."], "on_the_method": {"known_error": "Only two deep acceptors' levels were checked, which were 0.06 and 0.13 eV deeper than measured."}}, "run_times": {"this_property": ["Our DFT code, r²SCAN single point, 2 runs (5 atoms): 4 s (75 k-points) and 11 s (320 k-points) on 4 vCPUs (Intel Xeon).", "Our DFT code, r²SCAN single point with band energies, 4 runs (5 atoms, 240 k-points): from 4 s (bands at 4 k-points) to 10 s (bands at 118 k-points) on 4 vCPUs, summing to 24 s.", "Our DFT code, HSE06 single point with band energies, 4 runs (5 atoms, 144 k-points): from 16 s (bands at 2 k-points) to 49 s (bands at 4 k-points) on 16 vCPUs, summing to 2.3 min.", "Our DFT code, r²SCAN single point with band energies (5 atoms, 196 k-points, bands at 4 k-points): 6 s on 4 vCPUs (Intel Xeon).", "Our DFT code, r²SCAN DFPT permittivity and Born charges with their ground state (5 atoms, 75 k-points): 2.3 min on 4 vCPUs (Intel Xeon).", "Our DFT code, r²SCAN DFPT Γ-point phonons with their ground state (5 atoms, 75 k-points): 4.1 min on 4 vCPUs (Intel Xeon).", "pydefect, finite-size charge corrections, 8 runs: 2 to 3 s each on 4 vCPUs (AMD EPYC), summing to 20 s.", "Its runs, timed or not, include those on the perfect crystal, and the semilocal search for the defect's structures."]}}